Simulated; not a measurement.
{"step": "Al(CH2CHCH2)(N(CH3)2)* → Al(CH2CHCH2)* + N(CH3)2*", "face": "IrAl(110)", "about": "Part of a network of reactions for the thermal atomic layer deposition of IrAl on itself. The slab was cut from the crystal at rev-vdW-DF2's lattice (a = 3.006 Å), and is 6.5 Å thick, with its lowest 50% of atoms held and Al and Ir outermost. In rev-vdW-DF2 it had the lowest surface energy, by only 1 to 3%, of 8 endings of 5 low-index faces that aren't polar, each in its smallest cell, at chemical potentials midway between those of the film's equilibria with its two neighbouring solids. In rev-vdW-DF2's tests of this slab with Cl, CO and an adatom, a finer k-mesh than the energies' moved an energy of adsorption by up to 0.04 eV (2.2%), a wider cell (where the site was the same) by 0.02 eV (1.0%), and more held layers by 0.08 eV (4.1%), where the percentages are of those energies' mean size.", "method": "Plane-wave PAW DFT in our DFT code. rev-vdW-DF2 made the structures and vibrations, from starts that learned potentials proposed, and r²SCAN+rVV10, optB88-vdW and RPBE are single points on those structures. optB88-vdW is close kin to rev-vdW-DF2, so their agreement shows little, and RPBE has no dispersion, so it binds large fragments too weakly. A star marks what is adsorbed. Each fragment is alone in its cell on a clean face, where a film that grows is crowded and rough. Energies are electronic, with no zero-point energy unless they say so. The slab is Al32Ir32, with its lowest 32 atoms held, in a cell of 1.02 nm² by 25 Å, with a dipole correction. Its k-mesh is 2×2 shifted for structures and 3×3 for energies, which are extrapolated from a Gaussian smearing of 0.2 eV. Each energy had a search for lower electronic states. rev-vdW-DF2's also tested for a magnet, and the other methods have spin only where it found one. Wavenumbers are with the slab held still, so by the reduced mass the stretch of a bond to one of its atoms is too low, by up to about half where that atom is much the lighter. Reactants and products are each at their lowest found, and apart, from runs that aren't among those timed here. Atoms count as bonded within 1.22 times the sum of their covalent radii plus 0.1 Å, and hollows of different stacking aren't told apart.", "search": "The learned potential PET-MAD began 18 scans and 40 guesses with the bonds half made, and refined the lowest, which it also tried at 24 other places. Another learned potential climbed from 32 copies of the lowest tops. DFT tried 3 of the lowest paths, and a lower one may exist. Moves between sites and conformers are taken to be faster than the step. One calculator jumped between all these structures, which is the likely cause of any warning on its trajectory's energy.", "known_errors": ["Against 15 barriers of small molecules on Ru, Rh, Ir and NiAl, derived from measurements (three are those of functionals that match molecular beams, one of them RPBE), the mean absolute error was 0.41 eV (46% of the mean size) in rev-vdW-DF2, 0.50 (55%) in r²SCAN+rVV10, 0.35 (39%) in optB88-vdW and 0.16 (18%) in RPBE. On average rev-vdW-DF2 put the 7 from the gas 0.56 eV (77%) too low, the 5 splittings on the surface 0.29 eV (31%) too low and the 3 recombinations 0.28 eV (22%) too high. In rev-vdW-DF2, 29 differences between them of over 0.2 eV (0.87 on average) were 58% off, and 86% had the right sign. So rev-vdW-DF2 missed our pass mark (0.2 eV and 25%, with differences under 50% off and 85% right in sign). RPBE met it. Trends between faces are barely tested. No measured case had a halogen, a precursor or a large ligand, or was on Mo or a silicide.", "In all 26 whole reactions that were checked against tabulated enthalpies (of metal halides, carbonyls and RuO₄), all four methods put the way from the gaseous precursor to the film too far uphill, by a mean 1.6 to 1.9 eV a molecule (47% to 57% of the mean size). Their spread doesn't show this error, and how it's shared among the steps is unknown.", "A random 162 steps were searched again on PET-MAD alone, about three times as hard and from another seed. In rev-vdW-DF2 its top was over 0.1 eV lower (about 14% of a typical barrier) in 24, and that much higher in 11. Only 10 of the lower ones were converged saddles that lead to the products, and those were at most 0.5 eV lower.", "As a test of the program alone, VASP made r²SCAN+rVV10 single points on the same structures for 1099 steps of smaller fragments without spin. Its barriers differed from our DFT code's by a mean 0.004 eV (0.6% of their mean size), and by at most 0.03."], "outcome": "The top is a saddle that was converged on DFT's forces, with a negative curvature along its mode. DFT relaxations from its two sides gave the structures before and after it. Those could stop at 0.05 eV/Å, so either may be a shelf and no true minimum.", "top_above_the_reactants_eV": {"rev-vdW-DF2": 1.1, "r²SCAN+rVV10": 1.12, "optB88-vdW": 1.04, "RPBE": 0.95, "range": "0.17 eV, 16% of their mean size (0.08 eV without RPBE)"}, "reaction_energy_eV": {"rev-vdW-DF2": 0.65, "r²SCAN+rVV10": 0.58, "optB88-vdW": 0.76, "RPBE": 0.86, "range": "0.28 eV, 39% of their mean size (0.18 eV without RPBE)", "signs": "agree"}, "rates": {"about": "By transition-state theory, at kT/h over the highest in free energy of the top and the two sides, with no tunnelling, diffusion or count of equivalent paths. Where two fragments meet, a constant is per site, and is to be multiplied by both coverages. The adsorbate's atoms vibrate harmonically on a rigid slab, with imaginary modes and those under 50 cm⁻¹ raised to that, which understates the entropy of what is loosely bound.", "°C": [200, 300, 400], "forward": {"rev-vdW-DF2_zero_point_change_to_the_top_eV": -0.04, "rev-vdW-DF2_prefactor_over_the_top_at_300_°C_per_s": "7.5e+13", "log10_rate_constant_per_s": {"rev-vdW-DF2": [2.6, 4.6, 6.0], "r²SCAN+rVV10": [2.3, 4.4, 5.8], "optB88-vdW": [3.1, 5.1, 6.4], "RPBE": [3.6, 5.3, 6.5], "range": [1.3, 0.9, 0.7], "range_without_RPBE": [0.8, 0.7, 0.6]}}, "backward": {"rev-vdW-DF2_zero_point_change_to_the_top_eV": -0.03, "rev-vdW-DF2_prefactor_over_the_top_at_300_°C_per_s": "1.7e+14", "log10_rate_constant_per_s": {"rev-vdW-DF2": [9.7, 10.5, 11.2], "r²SCAN+rVV10": [8.6, 9.7, 10.4], "optB88-vdW": [11.4, 12.0, 12.4], "RPBE": [13.0, 13.1, 13.1], "range": [4.4, 3.4, 2.7], "range_without_RPBE": [2.8, 2.3, 2.0]}}}, "in_rev-vdW-DF2": {"apart": {"Al(CH2CHCH2)(N(CH3)2)*": "Al to 2 Al and 2 Ir; C to 1 Ir (×2); N to 1 Al", "Al(CH2CHCH2)*": "Al to 1 Al and 2 Ir; C to 1 Ir (×2)", "N(CH3)2*": "N to 1 Al and 1 Ir"}, "along_the_path": {"before": {"eV_against_the_top_on_the_structures_mesh": -1.09, "parting_Al1–N14_Å": 1.94, "bonded": "Al to 2 Al and 2 Ir; C to 1 Ir; N to 1 Al"}, "top": {"eV_against_the_top_on_the_structures_mesh": 0.0, "parting_Al1–N14_Å": 2.59, "bonded": "Al to 2 Al and 2 Ir; N to 1 Al"}, "after": {"eV_against_the_top_on_the_structures_mesh": -0.24, "parting_Al1–N14_Å": 3.36, "bonded": "Al to 2 Al and 2 Ir; N to 1 Al and 1 Ir"}}, "at_the_top": {"bonds_to_the_slab_Å": {"Al1–Ir(s)": [2.48, 2.49], "Al1–Al(s)": [2.64, 3.02], "N14–Al(s)": [2.02]}, "own_bonds_Å": {"C2–C5": 1.35, "Al1–C7": 1.99, "C5–C7": 1.48, "C10–N14": 1.48, "N14–C15": 1.47}, "bader_charge_e": 0.6, "bader_charges_e": {"Al1": 1.97, "C2": -0.09, "C5": -0.06, "C7": -0.63, "C10": 0.3, "N14": -1.27, "C15": 0.29}, "work_function_eV": {"clean": 5.22, "with_it": 4.38}, "d_band_centre_of_the_bonded_atoms_when_clean_eV": -1.69, "largest_move_of_a_slab_atom_Å": 0.13, "wavenumbers_cm-1": "174i 31 68 92 100 108 148 157 185 210 236 248 267 280 291 327 405 477 577 647 694 862 880 915 967 985 1002 1006 1061 1093 1112 1168 1183 1284 1372 1381 1387 1399 1410 1421 1429 1448 1596 2838 2883 2904 2941 2949 2953 2969 3011 3029 3036 3129", "structure_Å": "Al1 0.00 0.00 1.80; C2 -2.56 1.64 3.32; H3 -3.06 2.59 3.16; H4 -3.19 0.74 3.27; C5 -1.24 1.57 3.57; H6 -0.67 2.51 3.59; C7 -0.44 0.33 3.71; H8 -1.04 -0.53 4.07; H9 0.45 0.45 4.34; C10 0.94 -2.77 2.73; H11 -0.05 -2.96 2.27; H12 0.76 -2.31 3.72; H13 1.44 -3.74 2.90; N14 1.76 -1.89 1.89; C15 2.95 -1.52 2.68; H16 3.64 -0.90 2.08; H17 2.65 -0.94 3.58; H18 3.50 -2.42 3.02; Al(s) -1.95 1.44 0.00; Al(s) 1.62 -1.11 0.03; Ir(s) -1.05 -1.04 -0.19; Ir(s) 0.70 1.39 -0.15"}}, "run_times": ["a search for a fragment's poses with the learned potential PET-MAD (82 atoms): 541 s on 16 vCPUs (AMD EPYC).", "a search for a step's saddles with the learned potential PET-MAD (82 atoms): 880 s on 16 vCPUs (AMD EPYC).", "rev-vdW-DF2 search for a saddle and its ends in our DFT code, with the learned potential PET-MAD choosing the steps, 2 runs (82 atoms): 313 to 480 s each on 16 vCPUs (AMD EPYC).", "rev-vdW-DF2 relaxation of a slab in our DFT code (64 atoms): 18 s on 16 vCPUs (AMD EPYC).", "rev-vdW-DF2 single point on a slab in our DFT code, with a search for lower electronic states, 3 runs (64 to 82 atoms): 13 to 169 s each on 16 vCPUs (AMD EPYC).", "r²SCAN+rVV10 single point on a slab in our DFT code, with a search for lower electronic states, 2 runs (64 to 82 atoms): 79 to 93 s each on 16 vCPUs (AMD EPYC).", "optB88-vdW single point on a slab in our DFT code, with a search for lower electronic states, 2 runs (64 to 82 atoms): 30 to 49 s each on 16 vCPUs (AMD EPYC).", "RPBE single point on a slab in our DFT code, with a search for lower electronic states, 2 runs (64 to 82 atoms): 19 to 73 s each on 16 vCPUs (AMD EPYC, Intel Xeon).", "searches for saddles and their ends with a learned potential, and not DFT (82 atoms): 10 s on one shared H100.", "rev-vdW-DF2 force constants of an adsorbate by finite differences in our DFT code, 3 runs (82 atoms): 556 to 849 s each on 16 vCPUs (Intel Xeon)."]}